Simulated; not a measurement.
{"formula": "Ge2SiAs3", "space_group": "C2/m", "property": "self-trapping of a carrier as a small polaron", "of": {"carrier": "hole"}, "method": {"name": "r²SCAN+rVV10 supercell at one k-point, searched from several distortions in PBEsol, with the carrier's self-interaction avoided by taking its energy from an orbital of the distorted, neutral cell and its forces from a run with a twentieth of it", "program": "VASP 6.6.1, with our DFT code for the permittivities", "known_error": "In 34 cases in oxides and halides, of which only three were free holes, it agreed with measurement on whether a carrier traps itself."}, "notes": ["Only a few of the crystal's bonds and sites were distorted, so a trap elsewhere isn't ruled out."], "caution": "The crystal's structure or ground state is in some doubt; see the notes after the results.", "values": {"trapping_energy_eV": 0.0}, "structure": {"cell": {"a": 16.115, "b": 3.741, "c": 9.607, "beta": 104.11}, "sites": [["Ge", "4i", 0.0685, 0, 0.0895], ["Ge", "4i", 0.2598, 0, 0.7049], ["Si", "4i", 0.371, 0, 0.5799], ["As", "4i", 0.0385, 0, 0.3313], ["As", "4i", 0.3406, 0, 0.3256], ["As", "4i", 0.3428, 0, 0.9547]], "relaxed_in": "r²SCAN+rVV10", "starting_structure": "a calculated one, made by putting other elements into a structure from the Materials Project or the Crystallography Open Database and relaxing it with the learned potential PET-OMat"}, "ground_state": {"method": "r²SCAN+rVV10", "program": "our DFT code", "energy_above_hull_meV_per_atom": 4, "magnetic_order": "none"}, "notes_on_the_results": {"notes": ["The supercell has 48 atoms, and its images lie 9.8 Å apart. In that cell, at one mean-value k-point, away from Γ, VASP relaxed five starting distortions with PBEsol, in which none bound the hole, and then the likeliest of them with r²SCAN+rVV10. In r²SCAN+rVV10, at that k-point, the undistorted cell's highest filled orbital is 58% on As, 33% on Ge and 9% on Si, counting only what lies within spheres about the atoms.", "No self-trapped hole was found. From the likeliest starting structure it spread too far to count as localised in both functionals, even when the forces that it exerts on the atoms were artificially increased. So the trapping energy is given as 0. A large polaron, wider than the cell, isn't ruled out.", "A starting distortion around a single atom was calculated for As and Ge, and for no other element. A lower state may have been missed, since the starting structures covered two of the three sites of As, not the site of Si and one of the two sites of Ge.", "The remaining notes are on the crystal's structure and ground state.", "At its size, the gap in r²SCAN+rVV10 is typically 20 to 40% too narrow, by our tests, and can be under half the real one."]}, "run_times": {"this_property": ["Our DFT code, r²SCAN single point, 2 runs (12 atoms): 9 s (36 k-points) and 20 s (144 k-points) on 4 vCPUs (AMD EPYC).", "Our DFT code, r²SCAN single point with band energies (12 atoms, 96 k-points, bands at 140 k-points): 13 s on 16 vCPUs (AMD EPYC).", "Our DFT code, r²SCAN single point with band energies, 2 runs (12 atoms, 96 k-points): 17 s (bands at 14 k-points) and 18 s (bands at 15 k-points) on 4 vCPUs (AMD EPYC).", "Our DFT code, r²SCAN DFPT Γ-point phonons, permittivity and Born charges with their ground state (12 atoms, 96 k-points, 432-point k-mesh for the density and further k-points of its own for the field's response): 5.2 min on 16 vCPUs (Intel Xeon)."]}}